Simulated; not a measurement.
{"formula": "WMoS4", "space_group": "P-6m2", "property": "vacancy", "of": {"defect": "W vacancy", "charge": 0}, "method": {"name": "r²SCAN+rVV10 supercell, relaxed in a fixed cell", "program": "dft", "known_error": "In 25 pure metals the vacancy's energy was 0.3 eV from the measured one on average and up to 1.1 eV off, and five vacancies other than O's in compounds with a gap were 0.2 to 1.1 eV too low; no alloy or metallic compound was checked, and of magnetic compounds only two oxides, whose O vacancies were 0.3 and 0.9 eV too high."}, "notes": ["It is in a supercell of 72 atoms that repeats every 11.0 Å.", "In the compound the chemical potential of W is at most its element's, and wherever it is lower, the vacancy costs less by as much.", "A hybrid might put the form with bonded anions lowest, since a functional without exact exchange favours holes that are spread out. HSE with 34.5% exact exchange and spin–orbit coupling puts the Te–Te pair of CdTe's Cd vacancy 0.52 eV under the tetrahedral form (Kavanagh et al., arXiv:2103.00984).", "Only the neutral defect was calculated, though in a crystal with a gap a charged one may cost less.", "The values leave out spin–orbit coupling."], "caution": "The crystal's structure or ground state is in some doubt; see the notes after the results.", "values": {"formation_energy_with_its_atom_put_in_its_element_eV": 6.75, "the_same_with_no_atom_moved_eV": 7.09, "element_as": "bcc W (space group Im-3m)", "change_of_net_moment_muB": 0.0}, "structure": {"cell": {"a": 3.171, "c": 12.464}, "sites": [["W", "1a", 0, 0, 0], ["Mo", "1d", "1/3", "2/3", 0.5], ["S", "2g", 0, 0, 0.3751], ["S", "2h", "1/3", "2/3", 0.1253]], "relaxed_in": "r²SCAN+rVV10", "starting_structure": "a calculated one from the Alexandria database"}, "ground_state": {"method": "r²SCAN+rVV10", "program": "dft", "energy_above_hull_meV_per_atom": 0, "magnetic_order": "none"}, "notes_on_the_results": {"notes": ["Relaxing moves the nearest atoms: 6 S by 0.05 Å outwards.", "The crystal's gap in r²SCAN+rVV10 is 0.99 eV, and the vacancy leaves 2.0 empty states in it, about 0.6 eV above the valence band, and 4.0 empty states about 0.1 eV above the valence band.", "A learned potential (PET-OMat) gave DFT its first guess, and found no other low minimum by pushing the atoms around this vacancy. Five further starting structures for DFT had a new bond or two between the vacancy's anions. Those gave no clearly lower form. Also relaxed: the same site from a starting structure with bonded anions, 0.50 eV higher (its largest move is S's 1.71 Å and its shortest new contact is S–S at 2.05 Å); the same site from a starting structure with bonded anions, 0.74 eV higher (its largest move is S's 0.65 Å and its shortest new contact is S–S at 2.06 Å).", "The remaining notes are on the crystal's structure and ground state.", "The crystal's relaxation began in space group P3m1 with 6 atoms in the primitive cell, and ended within 0.03 Å of the higher symmetry of space group P-6m2.", "At its size, the gap in r²SCAN+rVV10 is typically 20 to 40% too narrow, by our tests, and can be under half the real one."]}, "run_times": {"this_property": ["The learned potential PET-OMat, relaxations of a supercell with a vacancy (71 atoms, 1 defect position): 36 s on 16 vCPUs (AMD EPYC).", "r²SCAN+rVV10 relaxation in a fixed cell, 7 runs (12 k-points): from 39 s (71 atoms, 7 steps) to 2.7 min (71 atoms, 17 steps) on 16 vCPUs (AMD EPYC), summing to 9.9 min.", "r²SCAN+rVV10 single point, 14 runs (71 atoms): from 22 s (12 k-points) to 89 s (12 k-points, spin-polarised) on 16 vCPUs, summing to 14 min.", "r²SCAN+rVV10 single point (6 atoms, 576 k-points): 9 s on 4 vCPUs (AMD EPYC).", "Together these used 6.6 vCPU-hours.", "Its runs, timed or not, include those on the perfect crystal, but not any shared ones behind its element's energy."]}}